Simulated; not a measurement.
{"formula": "CoRhSi", "space_group": "P4/nmm", "property": "magnetocrystalline anisotropy and orbital moments", "method": {"name": "r²SCAN with spin–orbit coupling, in the projected form, by second variation, summed by tetrahedra", "program": "dft", "known_error": "On 20 ferromagnetic metals in our tests, given their measured structures and orders, it had the measured easy direction for 16 and the anisotropy constant within a factor of two for 10, but another order can reverse its sign. r²SCAN has no unique form for spins that can tilt. On 60 random magnets with small cells, in the DFT code but with smearing, older PAW data and coarser k-meshes, the spin–orbit part in its multicollinear form, which we trust less, differed from the projected form's by a median of 21%, and had the other sign for 6. In the projected form, second variation came within 10% of self-consistent runs for 56 of the 58 of those that had both."}, "notes": ["In the calculated order, spins are opposed in half of the Co–Co pairs at 2.45 Å and in half at 3.47 Å. The real crystal's pattern can be another.", "The anisotropy is for 0 K, and includes the dipolar energy. We haven't tested the orbital moments against measurements.", "The remaining notes are on the crystal's structure and ground state.", "r²SCAN puts the magnetic metals Cr, Fe and Co too low in energy beside many of their compounds, so one that has been made can seem unstable, most of all where that element is among its competing phases.", "r²SCAN can give a metal moments that are too large, or that the real one lacks, and can choose the wrong order."], "caution": "The crystal's structure or ground state is in some doubt; see the notes after the results.", "structure": {"origin_choice": 2, "cell": {"a": 3.468, "c": 6.138}, "sites": [["Co", "2a", 0.75, 0.25, 0], ["Rh", "2c", 0.25, 0.25, 0.3538], ["Si", "2c", 0.25, 0.25, 0.7372]], "relaxed_in": "r²SCAN", "starting_structure": "a calculated one from the Alexandria database"}, "values": {"anisotropy_constant_MJ_per_m3": 0.41, "anisotropy_energy_meV_per_magnetic_atom": 0.095, "easy_axis": "[0 1 −0.59]", "hard_axis": "[0 1 0.54]", "direction_is_clear_of_the_k_point_error": true, "orbital_moments_μB": {"spins along [0 1 −0.59]": {"Co": 0.064, "Rh": 0.009}, "spins along a": {"Co": 0.055, "Rh": 0.009}}}, "ground_state": {"method": "r²SCAN", "program": "dft", "energy_above_hull_meV_per_atom": 60, "magnetic_order": "antiferromagnetic"}, "notes_on_the_results": {"notes": ["Spin–orbit coupling is added to the collinear state by second variation. In r²SCAN the spin moments within atomic spheres are Co ±1.54, Rh ±0.13 μB.", "The easiest direction is [0 1 −0.59]. Spins along a cost 0.095 meV per magnetic atom more, and along [0 1 0.54], the hardest, 0.397. The barrier between the first two is K = 0.41 MJ/m³, to within about 0.03 from the k-points and how they are summed. The order has less symmetry than the crystal, and this is for the domain whose spins are reversed by the shortest step along b and kept by that along a.", "In meV per magnetic atom, the energy along a less that along [0 1 −0.59] is made of +0.106 from spin–orbit coupling in second variation with smearing, +0.001 from removing the smearing and −0.013 from the dipolar fields between the atoms (without a sample's shape). Half the change in each element's spin–orbit energy is Co −0.046, Rh +0.157, Si +0.001. That splits what two elements cause together equally between them, and would add up to the first part if second order were exact.", "Orbital moments are means over a site's atoms, projected on orthogonalised (Löwdin) atomic orbitals, in second variation, and positive where parallel to the atom's spin.", "The dipolar part is summed over the spin density of the run without spin–orbit coupling. It leaves out each atom's field on itself, taking an atom to be all the points that lie nearest to it.", "In its projected form, r²SCAN sees the spin density only along the direction that is being tested, so a tilt of the spins away from that direction has no exchange field.", "The finest k-mesh has 2,376 points. The directions' energies are summed on it by tetrahedra, which have no smearing but converge more slowly with the k-mesh. The density, the spin and orbital moments and the elements' shares have a Gaussian smearing of 0.1 eV. The PAW data and the cutoff, of 561 eV, are the defaults of the DFT code.", "The remaining notes are on the crystal's structure and ground state.", "The pattern of the opposed spins is in doubt, since the order that was lowest in rougher runs seems to lack a change of structure by which the ground state gained.", "In its magnetic order, a distortion strains the crystal by up to 1.9% and shifts atoms by up to 0.07 Å, which is averaged out in the structure that is given."]}, "run_times": {"this_property": ["r²SCAN single point (12 atoms, 297 k-points, spin-polarised): 28 s on 8 vCPUs (Intel Xeon).", "NumPy and SciPy, dipolar sum over the spin density: 4 s on 8 vCPUs (Intel Xeon).", "r²SCAN single point with force-theorem magnetic anisotropy, continued from the converged state (12 atoms, 297 k-points, 2,376-point k-mesh for the non-self-consistent bands, spin-polarised): 10 min on 8 vCPUs (Intel Xeon).", "Together these used 85 vCPU-minutes."]}}